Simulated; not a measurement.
{"formula": "FeSnF6·6H2O", "space_group": "R-3", "property": "relaxed structure and formation energy", "method": {"name": "r²SCAN+U+rVV10 (U = 2.5 eV on Fe)", "program": "dft", "known_error": "On molecular and organic crystals with hydrogen in our tests, none with a Hubbard U, it put 14 formation energies 0.1 eV per atom below their measured enthalpies, and made volumes 5% too small, on average. Its competing phases and elements may have used any of our builds. Put on one zero, their energies agreed within 0.13 meV per atom in nine of ten, but about one magnetic run in fifty ended in another state."}, "notes": ["DFT took every step of the relaxation. No distortion of lower symmetry was looked for, except any that an order of spins or orbitals brings, so the crystal may be unstable against one.", "The values with spin–orbit coupling rest on a further run, with no atom moved and the spins started along c. All the others leave it out.", "The hull is built from a list of measured and predicted phases of these elements, in the same method. Most of those were relaxed by a learned potential and then loosely by DFT, which in a few left the potential's cell as it was.", "The energies of the metals with a U, and of O₂, F₂ and Cl₂, each have a shift that is fitted to measured formation enthalpies.", "In our tests on fluorides of Cr and Co, the method favoured the metal's higher valence by about 0.2 eV per metal atom, which bears on the energy above the hull.", "The formation energy leaves out zero-point energy, which matters with so much hydrogen.", "A label such as H1 counts that element's sites, in the structure's order.", "Our list of phases has no other structure of this formula, so none was compared.", "In our tests on oxides, the gap in r²SCAN with a U missed measured ones by 0.5 eV on average, and was about as often too wide as too narrow.", "r²SCAN+U+rVV10 can choose the wrong magnetic order, or give one to a crystal that really has none."], "caution": "Some of these results are doubtful; see the notes after them.", "values": {"formation_energy_eV_per_atom": -1.588, "energy_above_hull_meV_per_atom": 1, "band_gap_eV": 1.9, "gap_is_direct": false, "least_direct_gap_eV": 1.94, "density_g_per_cm3": 2.48, "volume_Å3_per_atom": 10.23, "magnetic_order": "ferromagnetic", "kind_of_order_is_decided_in_this_method": false, "net_moment_μB_per_formula_unit": 4.0, "formation_energy_with_spin_orbit_eV_per_atom": -1.587, "band_gap_with_spin_orbit_eV": 1.91, "dimensions_of_bonding": 0, "is_polar": false, "nearest_neighbours_Å": {"O–H": 0.97, "H–F": 1.74, "Sn–F": 1.97, "Fe–O": 2.11}, "neighbours": {"Fe": "6 O at 2.11 Å [FeO₆ octahedron]", "Sn": "6 F at 1.97 Å [SnF₆ octahedron]", "O": "2 H at 0.97 Å (107° apart) and 1 Fe at 2.11 Å", "H1": "1 O at 0.97 Å, facing 1 F at 1.76 Å (O–H···F 176°)", "H2": "1 O at 0.97 Å, facing 1 F at 1.74 Å (O–H···F 176°)", "F": "2 H at 1.74 and 1.76 Å (bonded to other atoms) and 1 Sn at 1.97 Å"}, "lowest_mixture_of_other_formulas": [{"formula": "(H3O)2SnF6·4H2O", "space_group": "P2_1/c", "share_of_atoms": 0.692, "formation_energy_eV_per_atom": -1.52, "structure_is_by_analogy": true}, {"formula": "FeF2·2H2O", "space_group": "C2/m", "share_of_atoms": 0.231, "formation_energy_eV_per_atom": -1.571, "structure_is_from": "OQMD"}, {"formula": "FeF2", "space_group": "P4_2/mnm", "share_of_atoms": 0.038, "formation_energy_eV_per_atom": -2.537, "structure_is_from": "the Materials Project"}, {"formula": "SnO2", "space_group": "P4_2/mnm", "share_of_atoms": 0.038, "formation_energy_eV_per_atom": -1.989, "structure_is_from": "the Materials Project"}], "energy_above_that_mixture_meV_per_atom": 1}, "measured": ["Measured at an unlisted temperature: a = 9.826 Å and c = 10.106 Å (Acta Crystallographica C 46, 2453, 1990; COD 1000466). The relaxed volume is 5.5% smaller. In the measured cell, the relaxed fractional coordinates put the farthest atom 0.32 Å from its measured place.", "Measured: volume 10.83 Å³/atom (diffraction)."], "structure": {"cell": {"a": 9.559, "c": 10.088}, "sites": [["Fe", "3a", 0, 0, 0], ["Sn", "3b", 0, 0, 0.5], ["O", "18f", -0.0015, 0.1832, 0.1161], ["H", "18f", -0.004, 0.1792, 0.2124], ["H", "18f", 0.0368, 0.4306, 0.758], ["F", "18f", -0.0046, 0.8297, 0.6136]], "relaxed_in": "r²SCAN+U+rVV10 (U = 2.5 eV on Fe)", "before_relaxation": {"source": "a measured one from the Crystallography Open Database", "space_group": "R-3", "cell": {"a": 9.826, "c": 10.106}, "sites": [["Fe", "3a", 0, 0, 0], ["Sn", "3b", 0, 0, 0.5], ["O", "18f", 0.0139, 0.184, 0.1187], ["H", "18f", 0.01, 0.161, 0.229], ["H", "18f", 0.0233, 0.4437, 0.7557], ["F", "18f", 0.0258, 0.854, 0.6126]]}}, "notes_on_the_results": {"notes": ["The lowest orders that were compared lie within 1 meV per magnetic atom of each other, so in this method the crystal would order only below about 10 K, if at all, unless other pairs of spins couple more strongly.", "Its volume ends 6% smaller than in the measured structure from which it began. The calculation leaves out thermal and zero-point expansion.", "The strongest bonds, judged by their lengths, form separate FeO₆H₁₂ and SnF₆ groups, and the shortest contact between those is H–F at 1.74 Å. Between atoms other than H it is O–F at 2.71 Å.", "The formation energy is relative to Fe's fitted energy, grey Sn, O₂'s fitted energy, H₂ molecules and F₂'s fitted energy.", "The magnetic order is undecided, since the lowest states are too close to rank with confidence.", "Occupations of the d shells' natural orbitals, out of 1 for each spin, with U = 2.5 eV on Fe: Fe, majority 1.00 × 3, 0.99 × 2 and minority 0.99, 0.09 × 2, 0.02 × 2.", "The electrons with a U may settle in several states, and this is the lowest that a search found in this cell.", "The band gap runs from the top of the valence bands at the zone-boundary point k = (0.5, 0, 0.5) in the minority spin to the bottom of the conduction bands at Γ in the other. The least direct gap within one spin lies at Γ. Here k is in the reciprocal axes of the conventional cell."]}, "run_times": {"relaxation_and_ground_state": ["The learned potential PET-OMat, first guess at the structure, which DFT may not use (26 atoms): 16 s on 4 vCPUs (AMD EPYC).", "r²SCAN+U+rVV10 single point, 25 runs: from 5 s (26 atoms, 3×3×3 k-mesh, light settings) to 56 s (52 atoms, 12 k-points, spin-polarised, light settings) on 4 vCPUs, summing to 7.5 min.", "r²SCAN+U+rVV10 single point, 5 runs (spin-polarised): from 8 s (26 atoms, 54 k-points) to 19 s (52 atoms, 16 k-points, light settings) on 16 vCPUs (AMD EPYC), summing to 67 s.", "r²SCAN+U+rVV10 single point, 3 runs (spin-polarised): from 3 s (52 atoms, 12 k-points, light settings) to 4 s (26 atoms, 36 k-points) on one H100 GPU, summing to 11 s.", "r²SCAN+U+rVV10 search for the lowest filling of the orbitals, 2 runs (26 atoms, 3×3×3 k-mesh, spin-polarised, light settings): 40 to 63 s each on 16 vCPUs (AMD EPYC).", "r²SCAN+U+rVV10 search for the lowest filling of the orbitals, 3 runs (26 atoms, spin-polarised, light settings): from 13 s (3×3×3 k-mesh) to 48 s (12 k-points) on 4 vCPUs (AMD EPYC), summing to 1.7 min.", "r²SCAN+U+rVV10 relaxation, 2 runs (26 atoms, 54 k-points, spin-polarised): 35 s (9 steps) and 2.9 min (12 steps) on 4 vCPUs.", "r²SCAN+U+rVV10 relaxation, 3 runs (spin-polarised): from 5 s (26 atoms, 150 k-points, 2 steps) to 10 s (26 atoms, 36 k-points, 12 steps) on one H100 GPU, summing to 22 s.", "r²SCAN+U+rVV10 relaxation, 4 runs (spin-polarised): from 13 s (26 atoms, 160 k-points, 2 steps) to 1.8 min (52 atoms, 84 k-points, 2 steps) on 16 vCPUs (AMD EPYC), summing to 3.4 min.", "r²SCAN+U+rVV10 single point with band energies, 3 runs (26 atoms, spin-polarised): from 16 s (3×3×3 k-mesh, bands at 14 k-points) to 28 s (160 k-points, bands at 41 k-points) on 4 vCPUs (Intel Xeon 6975P-C), summing to 72 s.", "r²SCAN+U+rVV10+SOC single point with band energies (26 atoms, 3×3×3 k-mesh, bands at 14 k-points): 55 s on 16 vCPUs (AMD EPYC).", "Together these used 2.8 vCPU-hours and 32 s of an H100."]}}